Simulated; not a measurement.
{"film": "amorphous In–Zn oxide (In:Zn = 1:1)", "defect": "an oxygen vacancy", "series": "Oxygen vacancies in amorphous In–Zn oxide (In:Zn = 1:1), from site to site", "method": "Plane-wave PAW DFT in our DFT code, at the one k-point (¼, ¼, ¼) and at the film's own fixed lattice. r²SCAN found the structures, with the middle of a smooth cutoff at 330 eV in the searches and then at 540 eV. HSE06, DD-PBE0 and HISS are single points at those structures, at 510 eV. DD-PBE0 has 1/ε∞ = 0.248 of exact exchange, by the film's calculated ε∞, and HISS is a double range-separated hybrid. An even number of electrons was relaxed without spin, and then tested for a lower magnetic state in r²SCAN, but in the hybrids only at saddles with a narrow gap. \"HSE06, relaxed\" is no single point, but has each structure converged again in HSE06. At each charge DFT relaxed starting structures about the site, and for a full shell that stayed there a learned potential proposed more. The lowest form at the site was taken, which needn't be the lowest in the cell. Where hops were searched, it then settled, step by step, into any lower minimum that it reaches with its electrons kept, either over less than 0.2 eV or, if that minimum is no hop away, by a way no higher than its lowest hop. Values are for the settled form unless they say otherwise. A vacancy lies at that O site of the perfect film which is left over when all O are matched to those by the least movement, so it can move while trapped electrons stay on some of the same metals. An ionised one often settles at another site, and its main level then includes that move. Annealing, which wasn't done, would let an ionised one find lower sites and the glass close up further about it, and so raise its levels. A formation energy has the Fermi level at the conduction edge, counts O from ½O₂ and H from ½H₂ at rest, and has Kumagai and Oba's correction for a charge's images. A level (q/q′) is the Fermi level at which those charges tie. Levels are counted from the same method's conduction edge in the perfect cell, with its atoms at rest, so a negative one is in the gap and a positive one in the band. That edge is at Γ, from a 2×2×2 mesh. Electrons that spread over more than a quarter of the atoms are the band's, and give no value. Atoms' shares and charges, lengths and harmonic wavenumbers are r²SCAN's. A free energy adds the ideal gas and three modes for each atom that comes or goes, and no other change in the film's vibrations or edges. To see whether the glass itself had relaxed, each full shell's form was undone, with any missing O put back in the best of up to 25 holes. A form one hop away wasn't, and may include such a gain. It's the end of one of the lowest few hops, and others may end lower. In, Ga and Zn count as bonded to O within 2.65, 2.35 and 2.5 Å, and to H within 2.45, 2.2 and 2.25. A bond to O is broken or made if it passes that by 0.15 Å on both sides. Coordinates are in Å from the O, the vacant site, the H or the middle of two H.", "film's_making": "The film is modelled by 7 cubic, periodic and stoichiometric cells of 162 atoms, with no surface and no hydrogen of their own. A learned potential cooled each from a melt, at 10 K/ps from 1,900 to 700 K, at no pressure. 5 more of this film's cells were dropped for beginning to crystallise. r²SCAN relaxed the cells to zero pressure, though a cube keeps a shear stress of about 1 GPa, and aged them: it put a vacancy (neutral, and +2) or a proton at each O, or a hydride beside each metal atom, relaxed, undid that and relaxed again, and kept any form that was over 0.04 eV lower with no O–O or metal–metal bond. A wider search can still find lower ones. A sputtered or ALD film isn't made so, and its structure may differ.", "known_errors": "At 34 sites r²SCAN's search was repeated with twice the effort and another seed. Of their 60 forms, 49 kept their energy within 0.05 eV. Seven came out lower, by up to 0.4 eV (about 30% of r²SCAN's gap), and four higher, by up to 0.75. Forms in five compositions were relaxed again in cells eight times as large, in r²SCAN at the lower cutoff and with no new search. Some bare vacancies then gave their electrons to the band, and fell by 0.4 to 1.5 eV (30% of r²SCAN's gap or more), so the small cell can hold forms that a film wouldn't. They were all three neutral ones whose filled level lay within 0.3 eV of the conduction edge, three of 13 from there to 0.7, and seven of nine at +1 within 0.6, but none of 13 deeper forms. With electrons kept at the defect, 39 levels moved by 0.05 eV (root mean square; 4% of that gap), and 81 formation energies by 0.06, but 20 others, in which more than five atoms move over 0.5 Å, by 0.18 (15%). At the same structures, 16 r²SCAN levels differed in VASP by 0.04 eV, and 40 formation energies by 0.07 (root mean squares; 3 and 5% of the gap). From each method's conduction edge, 29 levels lay on average 0.57 eV higher in r²SCAN than in the RPA with G₀W₀'s edge, and 0.40 higher in HSE06 (19 and 14% of G₀W₀'s gap). DD-PBE0's and HISS's differed from the RPA's by 2 and 5% of it (root mean squares), though their gaps are 17% wider. Where the ionised vacancy barely stays at its site, how far it settles depends on the search. ", "lab_check": "We found no measured thermodynamic level or formation energy of this defect in an amorphous film, so those and their trends with composition are unchecked. In crystalline ZnO, each method makes the vacancy deep, with no stable +1 charge, as is observed. Its filled level's depth there was 32% (1.0 eV) less than its absorption peak's energy in HSE06, which misses our bar of 0.8 eV, and 9 to 11% less in DD-PBE0 and HISS. With no bar set, 53 neutral vacancies' filled levels in amorphous InGaZnO₄ were compared with the mean optical depths of states in two sorts of transistor, which were put down to vacancies only by comparison with DFT. On average HSE06's were 17 and 31% too shallow, DD-PBE0's 36 and 13% too deep, and HISS's within 15%. HSE06's gap of amorphous InGaZnO₄ is 21% under measured ones, and DD-PBE0's and HISS's are 8 to 9% over.", "cell": {"atoms": "In36 Zn36 O90", "side_Å": 12.76, "film's_density_g/cm³": 6.32}, "site": "cell 4, site 161 (InZn3), an O that was chosen at random, apart from its cell's others", "that_O_in_the_perfect_film": {"its_metals_(and_how_many_O_each_has)": "Zn at 1.92 Å (4 O), Zn at 1.96 Å (4 O), Zn at 2.04 Å (5 O), In at 2.21 Å (5 O)", "Bader_charge_e": -1.27, "electron's_potential_energy_over_the_mean_at_O_eV": -0.06, "atoms_within_3.5_Å_xyz": "O 0.00 0.00 0.00; Zn -0.67 -0.80 1.61; Zn 1.57 1.04 0.54; Zn 0.22 -1.19 -1.64; In -0.58 1.64 -1.36; O 0.87 0.58 -2.43; O 2.03 -1.81 1.07; O 0.69 2.85 -0.02; O -2.05 0.51 2.08; O -1.67 -1.87 -1.71; O -2.65 1.24 -0.98; Zn -3.01 -0.67 -1.06; O 3.11 0.66 -0.74; Zn -2.67 1.84 0.90; O 1.70 -2.49 -1.52; O -0.99 -2.89 1.53; In 0.79 -3.39 0.39"}, "cell's_gap_eV": {"r²SCAN": 0.91, "HSE06": 1.94, "DD-PBE0": 2.61, "HISS": 2.85, "HSE06, relaxed": 2.01}, "calculated_static_permittivity_in_the_correction": 14.6, "charges": [{"charge": "+2", "starting_structures": "28, of which 5 went to another place or bonding", "has_settled_at_another_O_site": {"its_metals_(and_how_many_O_each_has)": "Zn at 2.09 Å (4 O), In at 2.21 Å (5 O), In at 2.33 Å (6 O), In at 2.34 Å (6 O)", "Bader_charge_e": -1.31, "electron's_potential_energy_over_the_mean_at_O_eV": 0.41}, "from_the_chosen_site_Å": 2.93, "film's_change": {"furthest_move": "O by 3.02 Å", "move_over_0.5_Å": "4 O, 2 Zn and 4 In", "bonds_broken": "5 In–O and 1 Zn–O", "bonds_made": "3 In–O and 4 Zn–O"}, "atoms_within_3.5_Å_xyz": "O 1.51 -0.47 1.02; Zn 0.74 -1.95 0.14; In 1.87 1.47 -0.18; O -0.08 2.37 -0.78; Zn -0.02 1.28 -2.44; O 1.72 0.62 -2.09; In -2.06 2.03 -0.37; O -1.85 0.61 -2.26; O -0.85 -2.89 -0.02; O -2.66 0.81 1.19; In 1.15 0.36 2.94; O 0.05 -2.16 -2.39; In -1.89 -1.44 -2.22; O 1.83 2.15 1.79; O 2.46 -2.29 -0.82; Zn -3.22 -1.01 0.88; Zn 2.10 -1.19 -2.52", "formation_energy_eV": {"r²SCAN": 1.33, "HSE06": 1.33, "DD-PBE0": 1.93, "HISS": 2.27, "HSE06, relaxed": 1.31}, "of_which_the_images'_correction_in_r²SCAN_eV": 0.31, "formation_energy_at_the_chosen_site,_before_it_settles_eV": {"r²SCAN": 2.29, "HSE06": 2.31, "DD-PBE0": 2.92, "HISS": 3.23, "HSE06, relaxed": 2.34}}, {"charge": "+1", "starting_structures": "7, of which 7 gave electrons to the conduction band", "no_form": "r²SCAN found none here, and the hybrids weren't tried."}, {"charge": "0", "starting_structures": "35, of which 16 gave electrons to the conduction band", "trapped_electrons": {"of_the_highest_filled_level": "Zn with 3 O has 16% (and gains 0.44 e), Zn with 3 O has 14% (and gains 0.43 e), Zn with 4 O has 7% (and gains 0.13 e)", "closest_of_those_metals": "Zn–Zn at 2.64 Å, against 3.40 in the perfect film"}, "film's_change": {"furthest_move": "O by 1.25 Å", "move_over_0.5_Å": "3 O, 1 In and 3 Zn", "bonds_broken": "2 In–O and 2 Zn–O", "bonds_made": "3 In–O and 1 Zn–O"}, "atoms_within_3.5_Å_xyz": "Zn 0.10 -1.07 -1.11; Zn -0.37 -0.80 1.47; Zn 1.24 1.19 -0.09; O 0.49 0.48 -2.29; O -0.34 2.35 -0.29; Zn -1.94 1.78 0.74; O -1.86 0.45 2.08; O 2.05 -1.83 1.15; O -1.68 -1.86 -1.64; In -1.28 1.57 -2.22; O -2.86 1.17 -0.93; O 3.03 0.60 -0.93; O 1.61 -2.40 -1.48; Zn -3.12 -0.77 -0.99; O 2.40 2.31 1.04; O -0.99 -2.95 1.57", "trapped_electrons'_Kohn–Sham_level_eV": {"r²SCAN": -0.09, "HSE06": -0.51, "DD-PBE0": -1.12, "HISS": -0.86, "HSE06, relaxed": -0.66}, "formation_energy_eV": {"r²SCAN": 3.4, "HSE06": 3.15, "DD-PBE0": 3.17, "HISS": 3.65, "HSE06, relaxed": 3.12}}], "level_(+2/0)_from_the_conduction_edge_eV": {"r²SCAN": 1.04, "HSE06": 0.91, "DD-PBE0": 0.62, "HISS": 0.69, "HSE06, relaxed": 0.9}, "stable_charge_at_the_conduction_edge,_before_any_hop": {"r²SCAN": "+2", "HSE06": "+2", "DD-PBE0": "+2", "HISS": "+2", "HSE06, relaxed": "+2"}, "those_methods_agree_on_it": true, "levels_with_every_charge_at_the_chosen_site_eV": {"(+2/0)": {"r²SCAN": 0.55, "HSE06": 0.42, "DD-PBE0": 0.13, "HISS": 0.21, "HSE06, relaxed": 0.39}}, "notes": ["At charge +2, it settled further once its search was pooled with another in this cell.", "At charge 0, in r²SCAN, the highest filled level lies over the conduction edge or within 0.3 eV of it, so in a larger cell the band may take its electrons.", "At charge 0, r²SCAN's search found a way under 0.2 eV high on which it gives electrons to the conduction band.", "At charge 0, the film doesn't go back once the defect is undone, but in r²SCAN stays 0.21 eV over where it began."], "note_on_the_runs": "A run of rough relaxations has up to four, with the time of all and the steps of the longest.", "run_times": ["rough r²SCAN relaxations of a search, in our DFT code, 40 runs (161 to 162 atoms): 59 to 612 s each on 8 vCPUs (AMD EPYC).", "relaxations with a learned potential, and not DFT, 2 runs (161 atoms): 7 to 8 s each on one shared H100.", "rough r²SCAN relaxations of a search, in our DFT code, 11 runs (161 to 162 atoms): 174 to 1,706 s each on 4 vCPUs (AMD EPYC, AMD EPYC 9755, Intel Xeon).", "r²SCAN relaxation and single point, in our DFT code, 5 runs (161 to 162 atoms): 229 to 292 s each on 8 vCPUs (AMD EPYC, AMD EPYC 9755).", "single points in HSE06, DD-PBE0, HISS, with the search for lower states, in our DFT code (161 atoms): 37 s on one H100.", "HSE06 relaxation and single point, in our DFT code (161 atoms): 21 s on one H100.", "single points in HSE06, DD-PBE0, HISS, with the search for lower states, in our DFT code, 3 runs (161 to 162 atoms): 43 to 48 s each on one H200.", "HSE06 relaxation and single point, in our DFT code, 3 runs (161 to 162 atoms): 27 to 29 s each on one H200.", "the molecule O₂ in each method, in our DFT code (2 atoms): 44 s on one H200.", "r²SCAN force constants by finite differences, in our DFT code (162 atoms): 191 s on 8 vCPUs (AMD EPYC).", "rough r²SCAN relaxations of a search, in our DFT code (162 atoms): 11 s on one H200.", "r²SCAN relaxation and single point, in our DFT code (162 atoms): 17 s on one H200.", "single points in r²SCAN, HSE06, DD-PBE0, HISS, with the search for lower states, in our DFT code (162 atoms): 127 s on one H200.", "single points in HSE06, with the search for lower states, in our DFT code (162 atoms): 40 s on one H200."]}